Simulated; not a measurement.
{"film": "amorphous InGaZnO₄ of low density (5.24 g/cm³)", "defect": "an oxygen vacancy", "method": "Plane-wave PAW DFT in VASP 6.6.1, with the potentials In_d, Ga_d_GW, Zn, O and H, at 450 eV, in a periodic amorphous cell of about 72 metal atoms, made self-consistent at the one k-point (¼, ¼, ¼). Each run begins with a rough one in PBEsol, which in a charged cell gives a BRMIX warning, as it starts from neutral atoms. Every run is a single point at a structure that r²SCAN relaxed in our DFT code, in a cell that a learned potential had quenched. A defect's structure is a minimum from a search about one site. It needn't be the lowest there, nor its charge the stable one. The cell has one defect for about 100 O, and a uniform background cancels any charge. Its O are matched to the perfect film's by the least movement, which also names any vacant site, and a distance from the defect is from the nearest of that site and its H. r²SCAN and LAK are meta-GGAs, and HSE06 is a screened hybrid. A quadrupole coupling, as NMR sees it, is C_Q = eQV_zz/h, where V_zz is the largest principal value in size of the electric field gradient at the nucleus, with the atoms at rest and no spin. η is that tensor's asymmetry, from 0 to 1, and near 1 the sign of C_Q means little. Q is 2.85783 for ²H, −25.58 for ¹⁷O, 772 for ¹¹⁵In, 107 for ⁷¹Ga and 122 for ⁶⁷Zn, in mb (Pyykkö, Mol. Phys. 116, 1328, 2018), the last good to 8%. The cores are frozen, so their polarisation is left out. The atoms described are any H, any hydroxyl's O, the nearest metal to any H on metal and, where electrons are trapped, the nearby metal or pair of metals whose spheres gain most s electrons in r²SCAN. Beside an H, those must also match the metals that hold the electrons in our DFT code. If that leaves no O or no metal, the most changed one is added, which is that within 4 Å whose 1s level the defect moves most, up or down. In, Ga and Zn count as bonded to O within 2.65, 2.35 and 2.5 Å, and to H within 2.45, 2.2 and 2.25, and H to O within 1.3.", "film's_making": "The film is modelled by 8 cubic, periodic and stoichiometric cells of 168 atoms, with no surface and no hydrogen of their own. A learned potential cooled each from a melt, at 10 K/ps from 1,900 to 700 K, in a swollen box that it then released, which left it less dense, with wider voids. r²SCAN relaxed the cells to zero pressure, though a cube keeps a shear stress of about 1 GPa, and aged them: it put a vacancy (neutral, and +2) or a proton at each O, or a hydride beside each metal atom, relaxed, undid that and relaxed again, and kept any form that was over 0.04 eV lower with no O–O or metal–metal bond. A wider search can still find lower ones. A sputtered or ALD film isn't made so, and its structure may differ.", "known_errors": "Against PySCF's r²SCAN with all electrons in 11 small molecules, the gradients at In, Ga and Zn were on average 10 to 12% too small with the usual potentials, and 2 to 4% with semicore ones, which free the next s and p shells. With either they were about 4% too small at O, and 3% too large at H. In four cells of amorphous InGaZnO₄, semicore potentials raised In's by 10%, Ga's by 9% and Zn's by 4%. No value here is corrected for that. In five defects' cells with the usual potentials, a cutoff of 600 eV or four k-points moved an element's in r²SCAN by under 1% on average. No larger cell was tried, and no second code has repeated a film.", "lab_check": "Against seven measured couplings of Zn, Ga and O in crystalline oxides and hydroxides, r²SCAN's median miss was 20%, which misses our bar of 15%, LAK's 20% and HSE06's 18%. r²SCAN's were 20 to 26% too small at three Ga, 43% at the one Zn, and up to 17% too large at three O. With semicore potentials, which we tried afterwards, its median miss was 18%. We found none at In or H, or in a film.", "series": "Quadrupole couplings: oxygen vacancies in amorphous InGaZnO₄ of low density (5.24 g/cm³)", "cell": {"name": "cell 8, site 75", "atoms_with_no_defect": "In24 Ga24 Zn24 O96", "side_Å": 13.34, "film's_density_g/cm³": 5.24}, "charge": "+2", "metals_about_the_vacant_site_in_the_perfect_film": "Ga2Zn", "atoms_within_4_Å_of_the_defect_or_described_below,_by_their_numbers_in_this_cell,_xyz_in_Å": "the vacant site: 0.00 0.00 0.00; Ga 25: 1.94 -0.17 1.21; Ga 28: -0.99 -0.94 -2.40; O 75: 2.40 -1.41 -0.02; O 162: -2.44 -0.49 -1.50; O 137: -1.75 2.46 0.03; O 108: 1.22 -0.55 2.76; O 138: 0.02 0.24 -3.21; O 150: -0.30 -2.55 -2.06; Zn 71: -2.96 1.28 1.12; O 157: 2.93 1.33 1.18; O 145: -3.01 -0.03 2.54; In 2: 2.10 0.34 -3.35", "nuclei": [{"nucleus": "¹⁷O of atom 108", "is": "the most changed O within 4 Å", "neighbours_(and_how_many_O_each_metal_has)": "Ga at 1.75 Å (3 O), Zn at 1.98 Å (5 O), Zn at 2.01 Å (4 O)", "from_the_defect_Å": 3.06, "in_the_perfect_film": "Ga at 1.80 Å (4 O), Zn at 1.92 Å (4 O), Zn at 1.92 Å (4 O)", "moved_from_there_Å": 0.17, "in_the_perfect_film_in_r²SCAN": {"C_Q_MHz": -4.33, "η": 0.71}, "C_Q_MHz": {"r²SCAN": -5.49, "LAK": -5.23, "HSE06": -5.56}, "η": {"r²SCAN": 0.76, "LAK": 0.75, "HSE06": 0.77}}, {"nucleus": "⁷¹Ga of atom 25", "is": "the most changed metal within 4 Å", "neighbours": "O at 1.75, 1.80 and 1.80 Å; nearest metal Zn at 2.78 Å", "from_the_defect_Å": 2.29, "in_the_perfect_film": "O at 1.80, 1.81, 1.88 and 1.88 Å; nearest metal Zn at 3.06 Å", "moved_from_there_Å": 0.49, "in_the_perfect_film_in_r²SCAN": {"C_Q_MHz": 16.7, "η": 0.95}, "C_Q_MHz": {"r²SCAN": 59.9, "LAK": 59.8, "HSE06": 62.4}, "η": {"r²SCAN": 0.19, "LAK": 0.19, "HSE06": 0.2}}], "other_atoms_within_4_Å": {"columns": "the atom (and its neighbours), its distance from the defect in Å, C_Q in MHz in the perfect film in r²SCAN, the same here in r²SCAN, LAK and HSE06, and η here in r²SCAN", "rows": ["Ga 28 (3 O, was 4 O) 2.76 16.1 60.6 60.6 63.2 0.12", "O 75 (Ga2Zn) 2.78 4.67 -4.79 -4.59 -4.92 0.86", "O 162 (Ga2Zn, was Ga2Zn2) 2.90 -2.88 -4.72 -4.36 -4.92 0.40", "O 137 (GaZn2) 3.02 5.72 4.76 4.44 4.85 0.38", "O 138 (InGaZn) 3.22 5.20 4.59 4.09 4.84 0.78", "O 150 (InGa2) 3.29 5.10 4.63 4.19 4.85 0.83", "Zn 71 (4 O) 3.42 20.9 24.3 24.7 24.7 0.41", "O 157 (Ga2Zn) 3.43 4.52 3.84 3.64 3.89 0.75", "O 145 (Ga2Zn) 3.94 6.11 5.54 5.07 5.74 0.42", "In 2 (5 O) 3.97 142 156 155 165 0.56"]}, "run_times": ["r²SCAN ground state, with core levels and field gradients, in VASP, 2 runs (167 to 168 atoms): 484 to 573 s each on 16 vCPUs (AMD EPYC).", "LAK ground state, with core levels and field gradients, in VASP (167 atoms): 810 s on 16 vCPUs (Intel Xeon).", "HSE06 ground state, with core levels and field gradients, in VASP (167 atoms): 3,946 s on 16 vCPUs (AMD EPYC)."]}